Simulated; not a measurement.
{"formula": "SrPd5P3", "space_group": "Cmcm", "property": "optical response and colour of a metal", "method": {"name": "r²SCAN", "program": "dft", "known_error": "In our tests on 21 metals, its reflectance near 633 nm missed the measured one by 4 percentage points in the median, but by 19 to 28 in copper, TiN and AuAl₂, and in an earlier test by 38 in VN."}, "notes": ["The spectrum is that of independent particles, without local fields or spin–orbit coupling. The free electrons' damping isn't calculated, but taken as 0.1 eV. The transitions between bands are smeared by 0.1 eV, and their lifetimes, which would smooth peaks and dips, are left out.", "A reflectance is a flat surface's at normal incidence, and the colour is that of its mirror reflection in daylight. They and ε are means over polarisations. The film is free-standing and has that mean ε, and the sunlight is AM1.5G. The sphere is far smaller than the wavelength, and a value for a range is a mean over photon energy.", "The lowest plasmon is taken as the first energy at which ε₁ rises through zero with an ε₂ under 2, or under 5 if that zero is sharp. The strongest peak of energy loss can lie far higher. Over 8 eV ε₁ often grazes zero, so the plasmon can be many eV wide, and another zero could have counted. Its energy hasn't been tested against measurement."], "structure": {"cell": {"a": 3.837, "b": 12.606, "c": 12.653}, "sites": [["Sr", "4c", 0, 0.1484, 0.25], ["Pd", "4a", 0, 0, 0], ["Pd", "8f", 0, 0.2119, 0.5783], ["Pd", "8f", 0, 0.4411, 0.1454], ["P", "4c", 0, 0.8732, 0.25], ["P", "8f", 0, 0.3879, 0.542]], "relaxed_in": "r²SCAN", "starting_structure": "a calculated one from the Alexandria database"}, "values": {"unscreened_plasma_energy_of_free_electrons_eV": 2.33, "least_unscreened_plasma_energy_over_polarisations_eV": 1.69, "polarisation_of_plasmon_and_onset": "along a", "lowest_plasmon_eV": 15.63, "interband_onset_eV": null, "reflectance_percent": {"450 nm": 46, "550 nm": 52, "633 nm": 54, "650 nm": 54}, "permittivity_at_633_nm": {"ε1": -1.7, "ε2": 18}, "interband_ε2": {"0.5 eV": 66, "0.75 eV": 37, "1 eV": 34, "1.25 eV": 32, "1.5 eV": 21, "2 eV": 17, "3 eV": 8.4, "5 eV": 5.8}, "plasmonic_quality_−ε1/ε2_at_633_nm": 0.09, "colour_CIELAB": {"L*": 77, "a*": 0, "b*": 6, "C*": 6}, "sunlight_absorbed_by_an_opaque_piece_percent": 45, "daylight_through_a_10_nm_film_percent": 31, "width_of_hyperbolic_range_eV": 0.0, "absorption_of_a_small_sphere_in_water_um2_per_um3": {"400 to 700 nm": 22, "700 to 1350 nm": 5.8}, "mean_interband_ε2_from_800_to_2500_nm": 36}, "ground_state": {"method": "r²SCAN", "program": "dft", "energy_above_hull_meV_per_atom": 25, "magnetic_order": "none"}, "notes_on_the_results": {"notes": ["The free electrons' plasma energy is 2.33 eV (3.0 along a, 1.7 along b and 2.1 along c). The plasmon is given for light polarised along a, where the crystal conducts best. That polarisation's ε₁ first rises through zero at 0.93 eV, but with an ε₂ of 28 that is too damped to count as a plasmon. The lowest zero that is sharp, or has little loss, is the plasmon at 15.63 eV.", "For light polarised along a, the ε₂ of the transitions between bands is already over 1 at 0.3 eV, the lowest energy that is looked at, so no onset is given. A clear window, in which it stays under 1 just above the plasmon, is looked for only where the plasmon lies under 5 eV.", "At 633 nm, by axis, ε is −2.6 + 17i along a, −4.8 + 17i along b and 2.4 + 19i along c. Depending on the polarisation, it reflects 55% along a, 57% along b and 51% along c, a contrast of 7 points by the unrounded values.", "The absorption of a small sphere of it in water has no strong, clear peak between 0.5 and 5 eV, but rises to 53 μm² per μm³ by 5 eV. The sphere's plasmon needs ε₁ near −3.5 and a small ε₂.", "From 0.3 eV, the lowest energy that is looked at, to 2.66 eV, ε₁ is negative for one polarisation and positive for another, and that is the widest of several such stretches. But to count as hyperbolic it has to be larger in size than ε₂ in both, and no such range is 0.05 eV wide. Within that stretch it comes nearest at 0.32 eV, where ε is −50 + 127i along a, 42 + 107i along b and −15 + 96i along c."]}, "run_times": {"this_property": ["r²SCAN single point with independent-particle optics (18 atoms, 192 k-points, 268 bands, k·p interpolation between the k-points): 2.6 min on 16 vCPUs (Intel Xeon)."]}}